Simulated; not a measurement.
{"material": "amorphous SiO₂/largely crystalline HfO₂ with an oxide layer of 75% Y and 25% P", "family": "dipole layers between amorphous silica and largely crystalline hafnia", "design": {"dopant": "P", "codopant": "Y", "share": 75}, "added_cations_1e14_per_cm2": {"P": 1.81, "Y": 5.44}, "method": "Learned potentials made this structure. NEP89 quenched the two films, and PET-MAD relaxed them, and then, with every mass set to 25 u, melted the middle of the stack at 5000 K, held it at 3200 K for 4.5 ps, cooled it to 1400 K in 9 ps and then to 100 K, and relaxed it. r²SCAN at 500 eV (PAW, Γ point, dipole correction) then relaxed it for up to 12 steps, towards 0.12 eV/Å. Atoms tagged 0 stayed where the potentials put them, and those tagged 2 moved as one body. The undoped stacks' and crystalline oxides' values were calculated beforehand in the DFT code, with the same PAW files. A threshold shift is the vacuum step of a blank, which is the same stack with a layer of HfO₂, less this stack's. In trials with P alone, no chain of bonds joined the silica to the hafnia in 3 of 16 cells. The shift of such a cell is that of two separate faces with the oxide between them, and not of a bonded gate stack.", "check_against_measurements": "This method missed its check: for six elements, differences between mean shifts were 0.32 V off, where 0.25 was allowed and predicting no change gives 0.44. That supports a large change's direction, and not its size. The other quantities are unchecked. No measured shift was compared for P. Measured with Y alone, in other stacks: −0.14 V for 0.1 nm of its oxide, and −0.22 V for 0.7 nm (Zheng et al., IEEE Transactions on Electron Devices, 2022).", "limits": "There is no silicon channel, gate metal or fixed charge, and the layer was put at the interface by hand. The potentials have no explicit long-range electrostatics. PET-MAD's energies favour large dipoles more than r²SCAN's do, so it probably exaggerates differences between layers. The slab's free faces can set its gap. The melt's height is fixed by an assumed volume for each oxide, which the added thickness mostly repeats.", "note": "This is one small glass. Its step scatters from glass to glass by 0.6 to 1.2 V, depending on the layer, so only the mean of many is a prediction. A state's shares are as the DFT code divides it among the atoms, and another division would give other shares.", "zero_of_the_shifts": "The blank only adds HfO₂ to HfO₂, which should shift nothing, yet its vacuum step lies 0.26 ± 0.05 V from that of the stack with no layer, for an unknown cause. So the zero of these shifts is unsure by about that much, and those from the blank were mostly more negative than the measured ones.", "threshold_shift_of_all_cells_V": {"mean": -0.339, "standard_error": 0.076, "cells": 128, "mean_from_the_stack_with_no_layer": -0.074}, "r2SCAN": {"vacuum_step_hafnia_less_silica_eV": -1.978, "slab_gap_eV": 4.063, "highest_filled_state_shares": {"Si": 0.03, "O": 0.95, "Hf": 0.0, "Y": 0.02, "P": 0.0}, "lowest_empty_state_shares": {"Si": 0.0, "O": 0.4, "Hf": 0.59, "Y": 0.0, "P": 0.0}, "threshold_shift_V": 0.046, "largest_force_left_eV_per_angstrom": 0.469, "dopants": {"P": {"effective_coordination_number": 3.9, "oxygen_bond_angstrom": 1.539, "share_of_its_oxygens_on_Si": 0.12, "share_of_its_oxygens_on_Hf": 0.25}, "Y": {"effective_coordination_number": 5.48, "oxygen_bond_angstrom": 2.257, "share_of_its_oxygens_on_Si": 0.33, "share_of_its_oxygens_on_Hf": 0.63}}, "Si_O_Si_bridges": 42, "oxygens_on_one_Si": 12, "O_O_bonds": 0}, "structure_from_the_learned_potentials": {"cell_angstrom": [10.5, 10.5, 30.0], "elements": "Si O O O O Si Si O O O Si O Si O O Si Si O Si Si O O O O O O O Si O O Si O O O O O O O Si O Si Si O O Si O Si O O O O Si O O O O Si O O O Si O O Si O O Si O O Si Si Si O Hf Hf O O O O O O O O Hf O Hf O O O O O Hf O Hf O Hf O O O O O Hf Hf O O Hf Hf O O O O O Hf Hf O O O O Hf Hf O O O O Hf Hf O O O O Hf Hf O O Hf Hf O Hf Hf O O O Hf O Y Y P Y O O O O O O O O Y Y O O O O O P O Y", "tags": "0000010110110111001010101011001011000011011001010110110111100001101001002212221211111122212121211221211122121112221111221221121112222221122122111111111111111111111111", "positions_angstrom": [[2.89, 8.423, 6.006], [7.888, 6.806, 6.354], [8.286, 2.009, 7.332], [9.665, 8.575, 5.858], [4.387, 8.602, 5.43], [0.388, 0.305, 16.939], [6.776, 9.222, 8.887], [4.218, 3.305, 10.058], [0.724, 4.782, 13.081], [8.072, 8.752, 8.023], [0.164, 9.995, 12.626], [0.046, 5.61, 10.61], [1.938, 3.24, 7.073], [7.338, 10.444, 9.836], [3.569, 0.607, 18.501], [9.014, 5.917, 10.141], [1.843, 8.073, 8.547], [3.144, 2.26, 6.593], [2.377, 8.347, 17.145], [1.388, 6.0, 6.548], [6.357, 2.113, 10.728], [4.971, 0.527, 5.84], [1.7, 9.314, 12.594], [1.742, 9.541, 5.648], [7.891, 5.032, 10.835], [8.966, 5.626, 8.542], [8.766, 7.436, 10.719], [8.465, 7.693, 12.31], [0.643, 9.047, 8.006], [0.4, 2.81, 6.768], [0.306, 1.508, 10.375], [2.182, 4.626, 6.31], [4.106, 8.15, 11.908], [9.353, 0.352, 16.456], [7.006, 9.18, 5.595], [5.868, 2.868, 6.285], [1.496, 6.551, 8.079], [10.315, 5.756, 6.25], [2.48, 8.202, 11.682], [6.005, 8.253, 9.966], [8.16, 8.385, 6.429], [6.829, 0.609, 11.247], [7.796, 1.032, 12.459], [10.125, 0.452, 6.378], [8.85, 5.644, 6.919], [1.925, 1.834, 10.535], [0.329, 9.528, 6.468], [2.157, 8.339, 10.09], [4.987, 1.571, 8.344], [9.966, 2.723, 10.96], [1.91, 6.788, 12.152], [9.874, 1.693, 7.35], [0.026, 0.117, 11.135], [5.583, 10.212, 11.73], [2.157, 7.042, 5.57], [6.853, 8.045, 12.442], [5.619, 8.588, 11.519], [2.335, 4.459, 11.09], [9.461, 8.886, 12.774], [5.635, 9.435, 7.76], [4.702, 1.822, 6.752], [6.578, 3.609, 8.646], [3.113, 8.473, 7.623], [1.209, 5.407, 11.7], [10.449, 0.541, 13.823], [1.97, 3.516, 8.658], [2.604, 3.244, 10.105], [10.328, 1.296, 8.834], [8.047, 4.34, 6.454], [5.521, 2.658, 9.426], [7.188, 3.207, 7.176], [5.518, 9.542, 6.147], [3.42, 1.992, 22.742], [10.419, 0.522, 24.135], [1.244, 7.089, 19.318], [6.915, 1.992, 22.747], [5.164, 4.48, 24.512], [5.17, 6.921, 24.563], [1.681, 6.913, 17.168], [5.171, 9.729, 24.508], [1.436, 9.552, 16.589], [8.548, 8.718, 20.898], [6.878, 0.436, 18.642], [3.348, 9.922, 20.346], [5.118, 5.736, 20.808], [0.044, 4.397, 20.467], [10.416, 4.52, 22.555], [10.414, 7.243, 22.75], [10.424, 9.771, 22.551], [8.819, 2.895, 16.798], [1.672, 9.726, 24.506], [5.122, 7.075, 19.336], [3.416, 4.521, 22.556], [3.39, 4.592, 20.398], [10.417, 1.995, 22.749], [6.803, 4.466, 20.395], [8.743, 0.727, 20.371], [3.417, 7.241, 22.752], [8.665, 4.48, 24.51], [8.63, 3.893, 20.991], [6.921, 7.239, 22.744], [8.577, 1.61, 18.366], [10.053, 4.396, 17.422], [1.669, 5.75, 20.742], [1.671, 1.668, 24.558], [3.42, 0.522, 24.133], [5.254, 1.887, 19.078], [8.663, 6.924, 24.57], [5.638, 8.26, 17.685], [2.921, 8.545, 18.68], [5.198, 3.23, 20.842], [3.423, 9.766, 22.551], [6.918, 5.773, 24.139], [8.666, 3.11, 23.037], [8.879, 3.487, 13.893], [8.873, 5.622, 16.24], [3.727, 3.284, 18.782], [10.022, 2.963, 19.062], [6.916, 0.524, 24.138], [8.667, 8.36, 23.035], [0.048, 0.501, 18.542], [1.665, 4.476, 24.511], [8.671, 9.732, 24.503], [6.696, 5.879, 18.792], [9.823, 5.11, 14.362], [1.666, 8.357, 23.034], [1.704, 8.476, 20.905], [0.778, 4.602, 15.849], [1.701, 0.489, 20.533], [5.165, 1.673, 24.565], [5.166, 3.112, 23.037], [5.17, 8.358, 23.036], [1.661, 6.918, 24.564], [6.918, 9.769, 22.554], [10.412, 5.772, 24.14], [7.076, 10.063, 20.496], [1.754, 3.241, 20.896], [1.668, 3.11, 23.035], [3.414, 5.771, 24.142], [8.801, 6.464, 13.326], [8.665, 1.672, 24.564], [6.918, 4.517, 22.556], [10.376, 9.852, 20.394], [10.035, 5.775, 19.076], [3.511, 0.628, 16.218], [8.186, 3.248, 11.809], [5.276, 8.505, 16.2], [1.748, 2.057, 18.969], [10.456, 8.488, 18.994], [1.447, 4.27, 18.374], [5.281, 1.932, 16.918], [5.851, 7.322, 15.451], [3.647, 8.425, 16.109], [1.453, 1.523, 16.685], [3.55, 5.989, 18.77], [5.206, 8.547, 20.69], [2.758, 4.831, 16.876], [8.634, 1.45, 14.615], [6.451, 2.7, 14.827], [5.497, 9.9, 15.705], [5.129, 0.551, 20.599], [7.017, 3.016, 18.966], [5.079, 4.366, 16.193], [5.231, 2.883, 15.675], [3.859, 2.506, 15.072], [6.832, 5.708, 16.605]]}, "structure_after_r2SCAN": {"cell_angstrom": [10.5, 10.5, 30.0], "elements": "Si O O O O Si Si O O O Si O Si O O Si Si O Si Si O O O O O O O Si O O Si O O O O O O O Si O Si Si O O Si O Si O O O O Si O O O O Si O O O Si O O Si O O Si O O Si Si Si O Hf Hf O O O O O O O O Hf O Hf O O O O O Hf O Hf O Hf O O O O O Hf Hf O O Hf Hf O O O O O Hf Hf O O O O Hf Hf O O O O Hf Hf O O O O Hf Hf O O Hf Hf O Hf Hf O O O Hf O Y Y P Y O O O O O O O O Y Y O O O O O P O Y", "tags": "0000010110110111001010101011001011000011011001010110110111100001101001002212221211111122212121211221211122121112221111221221121112222221122122111111111111111111111111", "positions_angstrom": [[2.89, 8.423, 6.006], [7.888, 6.806, 6.354], [8.286, 2.009, 7.332], [9.665, 8.575, 5.858], [4.387, 8.602, 5.43], [-0.269, -0.753, 16.556], [6.776, 9.222, 8.887], [4.179, 3.385, 10.011], [0.578, 4.808, 13.242], [8.072, 8.752, 8.023], [0.2, 9.801, 12.542], [-0.007, 5.449, 10.669], [1.938, 3.24, 7.073], [7.273, 10.471, 9.795], [2.89, -0.419, 18.154], [8.996, 5.842, 10.15], [1.843, 8.073, 8.547], [3.144, 2.26, 6.593], [1.593, 7.21, 16.753], [1.388, 6.0, 6.548], [6.222, 2.072, 10.722], [4.971, 0.527, 5.84], [1.708, 9.079, 12.614], [1.742, 9.541, 5.648], [7.871, 4.929, 10.8], [8.966, 5.626, 8.542], [8.742, 7.336, 10.761], [8.41, 7.591, 12.344], [0.643, 9.047, 8.006], [0.4, 2.81, 6.768], [0.405, 1.339, 10.351], [2.182, 4.626, 6.31], [4.117, 7.982, 11.877], [8.755, -0.566, 15.954], [7.006, 9.18, 5.595], [5.868, 2.868, 6.285], [1.496, 6.551, 8.079], [10.315, 5.756, 6.25], [2.501, 8.007, 11.655], [6.044, 8.211, 9.952], [8.16, 8.385, 6.429], [6.67, 0.55, 11.189], [7.74, 0.868, 12.326], [10.125, 0.452, 6.378], [8.85, 5.644, 6.919], [2.033, 1.633, 10.378], [0.329, 9.528, 6.468], [2.155, 8.28, 10.095], [4.987, 1.571, 8.344], [10.142, 2.519, 11.091], [1.976, 6.564, 12.056], [9.874, 1.693, 7.35], [0.13, -0.099, 11.039], [5.444, 10.137, 11.662], [2.157, 7.042, 5.57], [6.829, 8.055, 12.449], [5.593, 8.507, 11.491], [2.16, 4.12, 11.272], [9.466, 8.751, 12.773], [5.635, 9.435, 7.76], [4.702, 1.822, 6.752], [6.578, 3.609, 8.646], [3.113, 8.473, 7.623], [1.124, 5.22, 11.796], [10.534, 0.38, 13.715], [1.97, 3.516, 8.658], [2.576, 3.138, 10.095], [10.328, 1.296, 8.834], [8.047, 4.34, 6.454], [5.47, 2.693, 9.405], [7.188, 3.207, 7.176], [5.518, 9.542, 6.147], [2.704, 0.86, 22.401], [9.703, -0.61, 23.794], [0.538, 5.967, 19.027], [6.199, 0.86, 22.406], [4.448, 3.347, 24.171], [4.454, 5.789, 24.222], [0.752, 5.856, 16.88], [4.455, 8.597, 24.168], [0.804, 8.508, 16.142], [7.829, 7.624, 20.565], [6.173, -0.667, 18.28], [2.645, 8.819, 19.955], [4.389, 4.611, 20.462], [-0.671, 3.27, 20.156], [9.7, 3.388, 22.214], [9.698, 6.111, 22.409], [9.708, 8.639, 22.21], [8.121, 1.953, 16.477], [0.956, 8.594, 24.165], [4.414, 5.93, 18.995], [2.701, 3.389, 22.216], [2.637, 3.502, 20.07], [9.701, 0.863, 22.408], [6.11, 3.359, 20.049], [8.039, -0.37, 19.99], [2.702, 6.109, 22.412], [7.949, 3.348, 24.17], [7.915, 2.732, 20.664], [6.206, 6.107, 22.403], [7.863, 0.54, 17.988], [9.356, 3.419, 17.164], [0.935, 4.635, 20.485], [0.956, 0.536, 24.218], [2.704, -0.61, 23.793], [4.544, 0.812, 18.752], [7.947, 5.792, 24.229], [4.907, 6.863, 17.138], [2.198, 7.509, 18.243], [4.494, 2.119, 20.496], [2.708, 8.634, 22.211], [6.202, 4.641, 23.798], [7.95, 1.978, 22.696], [8.491, 3.271, 13.666], [8.309, 4.86, 16.109], [2.997, 2.214, 18.448], [9.315, 1.854, 18.719], [6.2, -0.608, 23.797], [7.951, 7.227, 22.694], [-0.678, -0.637, 18.148], [0.949, 3.344, 24.17], [7.955, 8.6, 24.162], [6.065, 4.833, 18.53], [9.455, 4.803, 14.325], [0.951, 7.225, 22.694], [1.045, 7.359, 20.555], [0.085, 3.543, 15.617], [0.992, -0.631, 20.166], [4.449, 0.541, 24.224], [4.45, 1.98, 22.696], [4.454, 7.226, 22.695], [0.945, 5.786, 24.224], [6.202, 8.637, 22.213], [9.697, 4.64, 23.8], [6.371, 8.975, 20.15], [1.045, 2.112, 20.576], [0.952, 1.978, 22.694], [2.698, 4.639, 23.801], [8.619, 6.359, 13.379], [7.949, 0.54, 24.223], [6.203, 3.385, 22.215], [9.661, 8.753, 20.038], [9.288, 4.702, 18.868], [2.807, -0.129, 15.845], [8.206, 3.05, 11.546], [4.326, 7.209, 15.714], [1.025, 0.969, 18.651], [9.742, 7.376, 18.689], [0.727, 3.248, 18.139], [4.686, 1.003, 16.566], [5.123, 6.319, 14.814], [2.816, 6.704, 15.764], [0.777, 0.505, 16.426], [2.72, 4.977, 18.526], [4.492, 7.436, 20.292], [2.089, 3.781, 16.585], [8.596, 1.112, 14.363], [5.742, 2.242, 14.629], [4.223, 8.681, 15.448], [4.426, -0.553, 20.262], [6.342, 1.9, 18.651], [4.472, 3.588, 16.332], [4.593, 2.22, 15.568], [3.114, 2.005, 15.088], [6.209, 4.974, 16.285]]}, "run_times": ["melt and quench of 2 cells with the learned potential PET-MAD, 64 runs (166 atoms): 2,109 to 5,119 s each on 4 vCPUs (AMD EPYC, Intel Xeon).", "r²SCAN relaxation, 128 runs (166 atoms): 110 to 1,414 s each on 16 vCPUs (AMD EPYC, Intel Xeon).", "HSE06 single point, 4 runs (166 atoms): 738 to 1,141 s each on 16 vCPUs (Intel Xeon)."]}